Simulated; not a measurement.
{"formula": "YZnAsS", "space_group": "R-3m", "property": "orbital make-up of the electronic states", "method": {"name": "r²SCAN, with Löwdin's projections of the states", "program": "our DFT code", "known_error": "In our tests on 61 crystals, our DFT code and VASP agreed within 0.05 eV on a centre and 1 point on a share nine times in ten, but another choice of orbitals often changes a share by 10 to 60% of itself, and typically moves a centre by 0.1 eV, or by 0.3 for an early metal's d and 0.7 for a metal's p."}, "notes": ["Our DFT code projects the states on free atoms' orbitals, made orthogonal by Löwdin's method, and our own script averages over energy, so counts and shares are approximate.", "A shell's centre is the mean energy of the middle 80% of its filled states, over all its element's atoms, and its marks are the means around their 10% and 90% points. Its count includes its share of the bonds, so a formally empty shell has one too.", "In our tests against measurement (in arXiv:1505.05245 and arXiv:2007.11150), r²SCAN put the d states of Zn and Cd 1.6 to 3.2 eV too high.", "Energies are from the valence-band top, and states are counted down to −17 eV. A shell may have gaps between its marks, so its centre is a mean and needn't be a level. Weight in a distant band can pull a mark far out, and the centre too.", "The shares of the highest filled and the lowest empty state are means over any states that are degenerate with them. Those within 0.3 eV can differ, since a flatter band nearby can outweigh that state.", "The d shell of Y is wide enough to take in part of the neighbours' states, so its weight in the filled states can be too high."], "caution": "Some of these results are doubtful; see the notes after them.", "structure": {"cell": {"a": 4.253, "c": 33.678}, "sites": [["Y", "6c", 0, 0, 0.1078], ["Zn", "6c", 0, 0, 0.3061], ["As", "6c", 0, 0, 0.3825], ["S", "6c", 0, 0, 0.1978]], "relaxed_in": "r²SCAN", "starting_structure": "a calculated one from the Alexandria database"}, "values": {"filled_shells": {"Y 4d": {"electrons_per_atom": 1.8, "centre_eV": null, "lower_mark_eV": null, "upper_mark_eV": -1.5}, "Zn 3d": {"electrons_per_atom": 10.0, "centre_eV": -7.34, "lower_mark_eV": -7.5, "upper_mark_eV": -7.1}, "As 4s": {"electrons_per_atom": 1.7, "centre_eV": -10.98, "lower_mark_eV": -11.7, "upper_mark_eV": -6.8}, "As 4p": {"electrons_per_atom": 4.5, "centre_eV": -2.72, "lower_mark_eV": -5.6, "upper_mark_eV": -0.9}, "S 3p": {"electrons_per_atom": 4.7, "centre_eV": -3.09, "lower_mark_eV": -4.4, "upper_mark_eV": -1.4}}, "shares_within_0.3_eV_of_the_valence_band_top_percent": {"As 4p": 70, "S 3p": 21, "Y 4d": 3, "Zn 3d": 3, "the rest": 3}, "shares_within_0.3_eV_of_the_conduction_band_bottom_percent": {"Y 4d": 12, "As 4s": 12, "As 4p": 6, "S 3p": 1, "the rest": 68}, "shares_of_the_highest_filled_state_percent": {"As 4p": 59, "S 3p": 35, "Zn 3d": 2, "Y 4d": 1, "the rest": 3}, "shares_of_the_lowest_empty_state_percent": {"As 4s": 13, "Y 4d": 10, "S 3p": 2, "the rest": 75}}, "ground_state": {"method": "r²SCAN", "program": "our DFT code", "energy_above_hull_meV_per_atom": 72, "magnetic_order": "none"}, "notes_on_the_results": {"notes": ["Part of Y 4d lies far down, among the s bands, which pull its lower mark down to −11.7 eV, and can pull its centre too, which comes out at −4.03 eV, so neither is given as a value.", "The rest of the states lies in shells that aren't named, such as most elements' outer s, or in no orbital, as between the atoms. At the conduction-band bottom it is so large that the named shells are a poor description. Most metals' empty p shells aren't projected on, so their neighbours' counts and shares take in part of that weight.", "The remaining notes are on the crystal's structure and ground state.", "At its size, the gap in r²SCAN is typically 20 to 40% too narrow, by our tests, and can be under half the real one."]}, "run_times": {"this_property": ["Our DFT code, r²SCAN single point with density of states (8 atoms, 8×8×8 k-mesh, 15×15×15 k-mesh for the density of states): 18 s on 16 vCPUs (AMD EPYC)."]}}